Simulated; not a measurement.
{"formula": "Na4Ga3Si3O12Br", "space_group": "P-43n", "property": "effective masses", "method": {"name": "r²SCAN without spin–orbit coupling or phonons, as the bare bands' conductivity masses, averaged over each edge's carriers at 300 K", "program": "The DFT code and BoltzTraP2 26.3.1", "known_error": "We have no test on bands as narrow as its holes', whose masses depend strongly on the functional, and whose real carriers often hop as small polarons, while in our tests the electrons' masses of 12 semiconductors were 8% off HSE06's."}, "notes": ["The distance to the next band is the least at one k-point, among the states within 0.1 eV of the edge.", "A density-of-states mass gives the effective density of states at 300 K, and can lie under the conductivity mass where a band isn't parabolic.", "The remaining notes are on the crystal's structure and ground state.", "The gap in r²SCAN is typically 20 to 30% too narrow, by our tests."], "values": {"electron_mass_mₑ": 0.47, "electron_density_of_states_mass_mₑ": 0.47, "effective_density_of_conduction_states_at_300_K_per_cm3": 8e+18, "conduction_bottom_at": "Γ", "distance_to_the_next_conduction_band_eV": 1.76, "hole_mass_mₑ": 32, "hole_density_of_states_mass_mₑ": 22, "effective_density_of_valence_states_at_300_K_per_cm3": 2.6e+21, "valence_top_at": "Γ", "distance_to_the_next_valence_band_eV": 0.0}, "structure": {"cell": {"a": 9.001}, "sites": [["Na", "8e", 0.181, 0.181, 0.181], ["Ga", "6c", 0.25, 0.5, 0], ["Si", "6d", 0.25, 0, 0.5], ["O", "24i", 0.0696, 0.365, 0.6518], ["Br", "2a", 0, 0, 0]], "relaxed_in": "r²SCAN", "starting_structure": "a calculated one from the Materials Project"}, "ground_state": {"method": "r²SCAN", "program": "dft", "energy_above_hull_meV_per_atom": 0, "magnetic_order": "none"}, "notes_on_the_results": {"notes": ["Three bands meet at the valence top, to within 5 meV."]}, "run_times": {"this_property": ["r²SCAN single point with band energies, 5 runs (46 atoms, 3×3×3 k-mesh): from 16 s (bands at 10 k-points) to 5.9 min (bands at 320 k-points) on 16 vCPUs (AMD EPYC), summing to 13 min.", "BoltzTraP2, band interpolation and Boltzmann transport (46 atoms, 18 bands, 52 irreducible k-points): 4 s on 4 vCPUs (AMD EPYC).", "Together these used 3.4 vCPU-hours."]}}